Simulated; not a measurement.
{"formula": "Fe(AsF3)2(AsF6)2", "space_group": "P2_1/c", "property": "orbital make-up of the electronic states", "method": {"name": "r²SCAN+U+rVV10 (U = 2.5 eV on Fe), with Löwdin's projections of the states", "program": "our DFT code", "known_error": "In our tests on eleven compounds of Cr to Ni, VASP's U, which acts on other orbitals than our DFT code's, gave the d states 1 to 9 points more of the valence edge, in one made the lowest empty state another band's, and moved the d states' centre up by up to 0.4 eV and the anion's p down by up to 0.6 in the five where those were compared, while another choice of orbitals often changes a share by 10 to 60% of itself."}, "notes": ["Our DFT code projects the states on free atoms' orbitals, made orthogonal by Löwdin's method, and our own script averages over energy, so counts and shares are approximate.", "A shell's centre is the mean energy of the middle 80% of its filled states, over all its element's atoms, and its marks are the means around their 10% and 90% points. Its count includes its share of the bonds, so a formally empty shell has one too.", "What a shell has below the lowest energy that is counted, as in the 2s bands of N, O and F, is left out, so its count can be short.", "Energies are from the valence-band top, and states are counted down to −12 eV, or −17 for As 4s. A shell may have gaps between its marks, so its centre is a mean and needn't be a level. Weight in a distant band can pull a mark far out, and the centre too.", "The U lowers the filled states of the shell that it acts on and raises the empty ones, so these figures depend on its size.", "The shares of the highest filled and the lowest empty state are means over any states that are degenerate with them. Those within 0.3 eV can differ, since a flatter band nearby can outweigh that state.", "The rest of the states lies in shells that aren't named, such as most elements' outer s, or in no orbital, as between the atoms. Most metals' empty p shells aren't projected on, so their neighbours' counts and shares take in part of that weight.", "The remaining notes are on the crystal's structure and ground state.", "In our tests on five chlorides and bromides, the gap in r²SCAN with a U was up to 1.5 eV too narrow. We have tested no fluoride, whose gap may be several eV too narrow.", "r²SCAN+U+rVV10 can choose the wrong magnetic order, or give one to a crystal that really has none."], "caution": "The crystal's structure or ground state is in some doubt; see the notes after the results.", "values": {"filled_shells": {"Fe 3d": {"electrons_per_atom": 6.1, "centre_eV": -3.23, "lower_mark_eV": -6.5, "upper_mark_eV": -0.3}, "As 4s": {"electrons_per_atom": 1.1, "centre_eV": -8.8, "lower_mark_eV": -11.6, "upper_mark_eV": -2.3}, "As 4p": {"electrons_per_atom": 1.1, "centre_eV": -6.26, "lower_mark_eV": -8.3, "upper_mark_eV": -2.5}, "F 2p": {"electrons_per_atom": 5.5, "centre_eV": -4.89, "lower_mark_eV": -7.9, "upper_mark_eV": -3.3}}, "shares_within_0.3_eV_of_the_valence_band_top_percent": {"Fe 3d": 94, "F 2p": 5}, "shares_within_0.3_eV_of_the_conduction_band_bottom_percent": {"Fe 3d": 68, "As 4s": 12, "F 2p": 12, "As 4p": 4, "the rest": 5}, "shares_of_the_highest_filled_state_percent": {"Fe 3d": 94, "F 2p": 5}, "shares_of_the_lowest_empty_state_percent": {"Fe 3d": 37, "As 4s": 26, "F 2p": 22, "As 4p": 5, "the rest": 10}, "other_spins_edge_below_the_valence_band_top_eV": 1.85, "other_spins_edge_above_the_conduction_band_bottom_eV": 0.18, "top_and_bottom_have_opposite_spins": false}, "structure": {"cell": {"a": 7.181, "b": 12.197, "c": 9.791, "beta": 133.18}, "sites": [["Fe", "2a", 0, 0, 0], ["As", "2b", 0.5, 0, 0], ["As", "2d", 0.5, 0, 0.5], ["As", "4e", 0.0916, 0.2064, 0.5298], ["F", "4e", 0.0496, 0.7515, 0.6902], ["F", "4e", 0.0353, 0.1593, 0.0791], ["F", "4e", 0.2086, 0.0424, 0.9334], ["F", "4e", 0.2133, 0.0452, 0.4257], ["F", "4e", 0.337, 0.5431, 0.7681], ["F", "4e", 0.3284, 0.5437, 0.2741], ["F", "4e", 0.393, 0.2446, 0.6326], ["F", "4e", 0.4508, 0.6261, 0.0467], ["F", "4e", 0.5264, 0.1273, 0.9399]], "relaxed_in": "r²SCAN+U+rVV10 (U = 2.5 eV on Fe)", "starting_structure": "a calculated one from the Materials Project"}, "ground_state": {"method": "r²SCAN+U+rVV10", "program": "our DFT code", "energy_above_hull_meV_per_atom": 4, "magnetic_order": "ferromagnetic", "kind_of_order_is_decided_in_this_method": false}, "notes_on_the_results": {"notes": ["The remaining notes are on the crystal's structure and ground state.", "The magnetic order is undecided, since the lowest states are too close to rank with confidence. The spins lie 7.2 Å or more apart and hardly couple, so they would be paramagnetic at all but the lowest temperatures.", "The gap depends on the order: in r²SCAN+U+rVV10 and on the same k-points, another state, with opposed spins and no net moment, has a gap that is 0.07 eV wider.", "The electrons with a U may settle in several states, and this is the lowest that a search found in this cell."]}, "run_times": {"this_property": ["Our DFT code, r²SCAN+U+rVV10 single point with density of states (46 atoms, 48 k-points, 320-point k-mesh for the density of states, spin-polarised): 5.0 min on 16 vCPUs (AMD EPYC)."]}}